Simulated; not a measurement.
{"formula": "AgSc5Se8", "space_group": "F-43m", "property": "orbital make-up of the electronic states", "method": {"name": "r²SCAN+rVV10, with Löwdin's projections of the states", "program": "our DFT code", "known_error": "In our tests on 61 crystals, our DFT code and VASP agreed within 0.05 eV on a centre and 1 point on a share nine times in ten, but another choice of orbitals often changes a share by 10 to 60% of itself, and typically moves a centre by 0.1 eV, or by 0.3 for an early metal's d and 0.7 for a metal's p."}, "notes": ["Our DFT code projects the states on free atoms' orbitals, made orthogonal by Löwdin's method, and our own script averages over energy, so counts and shares are approximate.", "A shell's centre is the mean energy of the middle 80% of its filled states, over all its element's atoms, and its marks are the means around their 10% and 90% points. Its count includes its share of the bonds, so a formally empty shell has one too.", "Energies are from the valence-band top, and states are counted down to −12 eV, or −17 for Sc 3d and Se 4p. A shell may have gaps between its marks, so its centre is a mean and needn't be a level. Weight in a distant band can pull a mark far out, and the centre too.", "The shares of the highest filled and the lowest empty state are means over any states that are degenerate with them. Those within 0.3 eV can differ, since a flatter band nearby can outweigh that state.", "The rest of the states lies in shells that aren't named, such as most elements' outer s, or in no orbital, as between the atoms. Most metals' empty p shells aren't projected on, so their neighbours' counts and shares take in part of that weight.", "The d shell of Sc is wide enough to take in part of the neighbours' states, so its weight in the filled states can be too high.", "These states are calculated without spin–orbit coupling, which would split Se 4p.", "The remaining notes are on the crystal's structure and ground state.", "r²SCAN+rVV10 puts Cu's and Ag's filled d levels too high, so such a compound's gap is typically 0.6 to 1.1 eV too narrow, and can close."], "values": {"filled_shells": {"Ag 4d": {"electrons_per_atom": 9.8, "centre_eV": -3.0, "lower_mark_eV": -4.0, "upper_mark_eV": -1.0}, "Sc 3d": {"electrons_per_atom": 1.6, "centre_eV": null, "lower_mark_eV": null, "upper_mark_eV": -0.9}, "Se 4p": {"electrons_per_atom": 4.8, "centre_eV": -2.26, "lower_mark_eV": -3.8, "upper_mark_eV": -0.8}}, "shares_within_0.3_eV_of_the_valence_band_top_percent": {"Se 4p": 69, "Ag 4d": 14, "Sc 3d": 14, "the rest": 3}, "shares_within_0.3_eV_of_the_conduction_band_bottom_percent": {"Sc 3d": 88, "Se 4p": 4, "the rest": 7}, "shares_of_the_highest_filled_state_percent": {"Se 4p": 70, "Sc 3d": 14, "Ag 4d": 13, "the rest": 4}, "shares_of_the_lowest_empty_state_percent": {"Sc 3d": 93, "Se 4p": 3, "the rest": 4}}, "structure": {"cell": {"a": 11.191}, "sites": [["Ag", "4a", 0, 0, 0], ["Sc", "4c", 0.25, 0.25, 0.25], ["Sc", "16e", 0.63, 0.63, 0.63], ["Se", "16e", 0.3827, 0.3827, 0.3827], ["Se", "16e", 0.8666, 0.8666, 0.8666]], "relaxed_in": "r²SCAN+rVV10", "starting_structure": "a calculated one from the Alexandria database"}, "ground_state": {"method": "r²SCAN+rVV10", "program": "our DFT code", "energy_above_hull_meV_per_atom": 58, "magnetic_order": "none"}, "notes_on_the_results": {"notes": ["Part of Sc 3d lies far down, among the s bands, which pull its lower mark down to −8.2 eV, and can pull its centre too, which comes out at −2.35 eV, so neither is given as a value."]}, "run_times": {"this_property": ["Our DFT code, r²SCAN+rVV10 single point with density of states (14 atoms, 4×4×4 k-mesh, 9×9×9 k-mesh for the density of states): 25 s on 16 vCPUs (AMD EPYC)."]}}